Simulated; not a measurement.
{"formula": "TaRuAs", "space_group": "F-43m", "property": "electronic permittivity and Born charges", "method": {"name": "HSE06 perturbation theory, with the ions held, on the structure from r²SCAN", "program": "dft", "known_error": "In our tests of HSE06 on 19 crystals without moments, the electronic permittivity was typically 2% from the measured one, and at worst 35% too low."}, "notes": ["The indices and the reflectance, at normal incidence, hold well below the gap and above the vibrations, and the polarisability is by Clausius and Mossotti's relation.", "The structure's stability wasn't tested in HSE06.", "The values leave out spin–orbit coupling."], "caution": "Some of these results are doubtful; see the notes after them.", "structure": {"cell": {"a": 5.934}, "sites": [["Ta", "4a", 0, 0, 0], ["Ru", "4c", 0.25, 0.25, 0.25], ["As", "4b", 0.5, 0.5, 0.5]], "relaxed_in": "r²SCAN", "starting_structure": "a calculated one from the Alexandria database"}, "values": {"electronic_permittivity": 16.4, "refractive_index": 4.05, "principal_refractive_indices": [4.052, 4.052, 4.052], "birefringence": 0.0, "reflectance_below_the_gap": 0.365, "electronic_polarisability_Å3_per_formula_unit": 10.4, "electronic_permittivity_tensor": [[16.4, 0, 0], [0, 16.4, 0], [0, 0, 16.4]], "born_charges_e": [{"site": "Ta", "mean": 4.91}, {"site": "Ru", "mean": -6.93}, {"site": "As", "mean": 2.02}]}, "ground_state": {"method": "r²SCAN", "program": "dft", "energy_above_hull_meV_per_atom": 0, "magnetic_order": "none"}, "notes_on_the_results": {"notes": ["Where the gap without exact exchange is narrow or closed, as it is here, HSE06's electronic permittivity can be far off.", "The remaining notes are on the crystal's structure and ground state.", "At its size, the gap in r²SCAN is typically 20 to 40% too narrow, by our tests, and can be under half the real one."]}, "run_times": {"this_property": ["HSE06 single point (3 atoms, 6×6×6 k-mesh): 6 s on 16 vCPUs (AMD EPYC).", "HSE06 DFPT permittivity and Born charges with their ground state (3 atoms, 6×6×6 k-mesh, further k-points of its own for the field's response): 27 s on 16 vCPUs (AMD EPYC).", "Together these used 8.8 vCPU-minutes."]}}